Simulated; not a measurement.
{"material": "BaCd", "space_group": "Pm-3m (221)", "method": "Plane-wave PAW DFT in our DFT code, on a perfect, fully ordered crystal, which may really be disordered, or stable only at another pressure or temperature. The main method, r²SCAN, relaxed it at 0 K within its space group, and searched its primitive cell for a lower electronic or magnetic state. Its Fermi surface is in r²SCAN, PBEsol, LAK (the meta-GGA of Lebeda, Aschebrock and Kümmel), HSE06 and r²SCAN with spin–orbit coupling, all from that structure and any moments, with no further search. Spin–orbit coupling is left out unless it's named. The interpolated bands were cut into sheets at a row of energies, for a thermal mean at 295 K, and Chambers's formula was summed over the electrons' semiclassical orbits on them, without magnetic breakdown. Except in any section on phonons, the scattering isn't calculated. Every state is assumed to have either the same mean free path λ or the same relaxation time, whose size then cancels from the weak-field Hall coefficient.", "definitions": "The Hall tensor R is that of E = (R B) × J, and is negative for electrons. Its mean is a third of its trace. The Hall density is 1/|eR|, from that mean, and counts the carriers only for a single round pocket. ρλ is the resistivity times an equal path, and its mean is that of the mean conductivity. The Hall mobility is the size of the mean R over the mean resistivity, so in an anisotropic metal it mixes directions. It's left out where the anisotropy is extreme, or puts it above the mobility for every choice of axes. The ballistic conductance is per area of the named plane. x lies along a, y in the plane of a and b, and z at right angles to both.", "tests": "Our tests, as shares of a Hall tensor's largest component (or of 0.5e-10 m³/C, if that is more), for assumed scattering: in the main method, finer meshes and sheets moved about 4,000 metals' tensors at 0 K by a median 0.3%, about one in 100 by over 10%, and the worst by 56%. Our own sum over the triangles stands in for the orbits where the usual sheets failed, where ρλ differs over tenfold between directions, or where the tensors at 0 and 295 K lie very far apart. In PBEsol, VASP with BoltzTraP2 repeated 131 cells of up to 8 atoms within a median 2.5% for equal paths and 5% for equal times, though a tenth were over about 20% off, and the worst 73%. The finer settings moved the mean transverse magnetoresistance at 100 T nm by a median 0.3% of itself and up to 20%, where it's over 0.001%. HSE06's k-mesh is twice as coarse as the others', and neither it nor the phonons' meshes were tested.", "lab_check": "Our Hall coefficients missed their lab check, which was fixed beforehand for equal paths. In 15 nonmagnetic compounds at room temperature, two of them silicides and none an aluminide, the main method's differed from the measured ones by a median 59%, with one sign wrong, and 5 of 14 elements' signs were wrong too. For equal times the compounds' differed by 57%, with no sign wrong. With the phonons' own scattering they differed by 39%, with no sign wrong, in the 14 that gave a value. Most of the measurements are of films or were read off figures, and three doubtful ones were left out. Other studies of three of our worst misses, which we looked for only afterwards, differ from those used by up to tenfold and lie nearer to ours, so these figures may overstate our errors up to twofold.", "series": ["The Ba–Cd system: Hall coefficients", "Crystals in Pm-3m with 1 Cd and 1 X in the primitive cell: Hall coefficients", "Crystals in Pm-3m with 1 Ba and 1 X in the primitive cell: Hall coefficients"], "doubts": ["Some of these results are doubtful; see the notes after them."], "with_the_phonons'_scattering": {"method": "The linearised Boltzmann equation was solved at 295 K, at each functional's own 0 K lattice and without spin–orbit coupling, with harmonic phonons and their couplings from density-functional perturbation theory. It leaves out thermal expansion, anharmonicity, defects and all other scattering. The mean free path is ρλ over the resistivity, averaged over three axes.", "by_method": {"r²SCAN": {"Hall_coefficient_1e-10_m3_C": 0.632, "resistivity_uohm_cm": 25.9, "mean_free_path_nm": 6.11, "Hall_mobility_cm2_V_s": 2.4, "cell_lengths_A": [4.238, 4.238, 4.238]}, "PBEsol": {"Hall_coefficient_1e-10_m3_C": 1.14, "resistivity_uohm_cm": 22.4, "mean_free_path_nm": 6.74, "Hall_mobility_cm2_V_s": 5.1, "cell_lengths_A": [4.149, 4.149, 4.149]}, "RPBE": {"Hall_coefficient_1e-10_m3_C": 2.03, "resistivity_uohm_cm": 25.3, "mean_free_path_nm": 6.93, "Hall_mobility_cm2_V_s": 8.0, "cell_lengths_A": [4.354, 4.354, 4.354]}}, "the_resistivity's_lab_check": "This method missed its lab check. At room temperature the main method differed from the measured phonon-limited resistivities of 10 compounds by a factor of 1.6 on average (7 too low). Studies of one compound can differ by 70%. It differed from 16 less certain values, most of which include defects' resistance, by a factor of 1.9 on average (15 too low)."}, "Hall_coefficient_at_295_K_for_assumed_scattering_1e-10_m3_C": {"r²SCAN": {"equal_mean_free_paths": 1.84, "equal_relaxation_times": -0.048}, "PBEsol": {"equal_mean_free_paths": 2.17, "equal_relaxation_times": 0.635}, "LAK": {"equal_mean_free_paths": 1.82, "equal_relaxation_times": -0.103}, "HSE06": {"equal_mean_free_paths": 1.97, "equal_relaxation_times": 0.372}, "r²SCAN with spin–orbit coupling": {"equal_mean_free_paths": 1.82, "equal_relaxation_times": -0.11}}, "its_mean_for_equal_paths": {"sign": "All 5 methods with a value have it positive, though they share that assumption.", "range_across_methods_1e-10_m3_C": 0.35, "as_percent_of_their_mean_size": 18.0, "equal_times_give_the_opposite_sign_in": ["LAK", "r²SCAN with spin–orbit coupling"]}, "from_that_mean": {"r²SCAN": {"sign": "as of holes", "Hall_density_1e22_per_cm3": 3.4, "Hall_density_per_atom": 1.29, "Hall_mobility_for_each_nm_of_path_cm2_V_s": 1.16}, "PBEsol": {"sign": "as of holes", "Hall_density_1e22_per_cm3": 2.87, "Hall_density_per_atom": 1.09, "Hall_mobility_for_each_nm_of_path_cm2_V_s": 1.34}, "HSE06": {"sign": "as of holes", "Hall_density_1e22_per_cm3": 3.17, "Hall_density_per_atom": 1.21, "Hall_mobility_for_each_nm_of_path_cm2_V_s": 1.21}}, "by_band_in_r²SCAN_for_equal_paths": {"about": "The bands near the Fermi level, upwards in energy, but for those with next to no part. Two that a screw axis sticks together on a face of the zone count as one.", "bands": [{"percent_of_the_conductivity": 59.1, "part_of_the_mean_Hall_coefficient_1e-10_m3_C": 4.07}, {"percent_of_the_conductivity": 36.4, "part_of_the_mean_Hall_coefficient_1e-10_m3_C": -1.65}, {"percent_of_the_conductivity": 4.5, "part_of_the_mean_Hall_coefficient_1e-10_m3_C": -0.58}]}, "magnetoresistance": {"about": "The rise of the resistivity in a field, in % and to no finer than 0.001, for equal paths. It depends only on the field times the path. A mean is over fields and currents along x, y and z. These values have no lab check.", "transverse_mean": {"r²SCAN": {"100 T nm": 0.39, "1000 T nm": 24.0}, "PBEsol": {"100 T nm": 0.41, "1000 T nm": 25.0}, "LAK": {"100 T nm": 0.4, "1000 T nm": 23.0}, "HSE06": {"100 T nm": 0.42, "1000 T nm": 24.0}, "r²SCAN with spin–orbit coupling": {"100 T nm": 0.39, "1000 T nm": 23.0}}, "longitudinal_mean": {"r²SCAN": {"100 T nm": 0.041, "1000 T nm": 1.5}, "PBEsol": {"100 T nm": 0.061, "1000 T nm": 2.5}, "LAK": {"100 T nm": 0.039, "1000 T nm": 1.3}, "HSE06": {"100 T nm": 0.048, "1000 T nm": 1.8}, "r²SCAN with spin–orbit coupling": {"100 T nm": 0.046, "1000 T nm": 1.5}}}, "Fermi_surface": {"r²SCAN": {"rho_lambda_1e-16_ohm_m2": 15.8, "mean_speed_1e5_m_s": 6.81, "ballistic_conductance_1e15_S_m2": {"(001)": 0.439, "(110)": 0.476, "(111)": 0.501}}, "PBEsol": {"rho_lambda_1e-16_ohm_m2": 16.2, "mean_speed_1e5_m_s": 6.54, "ballistic_conductance_1e15_S_m2": {"(001)": 0.431, "(110)": 0.465, "(111)": 0.489}}, "LAK": {"rho_lambda_1e-16_ohm_m2": 15.8, "mean_speed_1e5_m_s": 6.76, "ballistic_conductance_1e15_S_m2": {"(001)": 0.437, "(110)": 0.475, "(111)": 0.5}}, "HSE06": {"rho_lambda_1e-16_ohm_m2": 16.3, "mean_speed_1e5_m_s": 7.51, "ballistic_conductance_1e15_S_m2": {"(001)": 0.424, "(110)": 0.461, "(111)": 0.484}}, "r²SCAN with spin–orbit coupling": {"rho_lambda_1e-16_ohm_m2": 15.9, "mean_speed_1e5_m_s": 6.75, "ballistic_conductance_1e15_S_m2": {"(001)": 0.436, "(110)": 0.47, "(111)": 0.497}}}, "at_0_K": {"Hall_coefficient_1e-10_m3_C": {"r²SCAN": {"equal_mean_free_paths": 1.84, "equal_relaxation_times": -0.027}}, "largest_change_of_a_component_with_finer_meshes_and_sheets_in_r²SCAN": {"equal_mean_free_paths": {"1e-10_m3_C": 0.001, "percent_of_the_largest_component": 0.0}, "equal_relaxation_times": {"1e-10_m3_C": 0.002, "percent_of_the_largest_component": 5.7}}}, "copper_calculated_likewise": {"Hall_coefficient_at_295_K_1e-10_m3_C": {"with_the_phonons'_scattering": {"r²SCAN": -0.399, "PBEsol": -0.389, "RPBE": -0.477}, "equal_mean_free_paths": {"r²SCAN": -0.357, "PBEsol": -0.358, "LAK": -0.35, "HSE06": -0.375}, "equal_relaxation_times": {"r²SCAN": -0.452, "PBEsol": -0.453, "LAK": -0.444, "HSE06": -0.472}}, "transverse_magnetoresistance_at_100_T_nm_percent": {"r²SCAN": 0.027, "PBEsol": 0.027, "LAK": 0.027, "HSE06": 0.028}}, "structure_in_r²SCAN": {"conventional_cell": {"lengths_A": [4.2378, 4.2378, 4.2378], "angles_deg": [90.0, 90.0, 90.0]}, "primitive_vectors_A": [[4.2378, 0.0, 0.0], [0.0, 4.2378, 0.0], [0.0, 0.0, 4.2378]], "fractional_sites": [["Ba", 0.0, 0.0, 0.0], ["Cd", 0.5, 0.5, 0.5]]}, "notes_on_the_results": {"doubts": ["In HSE06 the program warned of a possible lower state, with a gap or unpaired spins, though true metals can get that warning too. None was searched for."]}, "run_times": ["r²SCAN relaxation of the crystal, with a search for lower electronic states, in our DFT code (2 atoms): 28 s on 32 vCPUs (Intel Xeon).", "r²SCAN Fermi sheets at 295 K, with their orbits in a magnetic field, in our DFT code (2 atoms): 43 s on 16 vCPUs (Intel Xeon).", "r²SCAN Fermi sheets at 0 K, with their orbits in a magnetic field, in our DFT code, 2 runs (2 atoms): 16 to 18 s each on 16 vCPUs (Intel Xeon).", "PBEsol Fermi sheets at 295 K, with their orbits in a magnetic field, in our DFT code (2 atoms): 17 s on 16 vCPUs (Intel Xeon).", "LAK Fermi sheets at 295 K, with their orbits in a magnetic field, in our DFT code (2 atoms): 10 s on 16 vCPUs (AMD EPYC).", "HSE06 Fermi sheets at 295 K, with their orbits in a magnetic field, in our DFT code (2 atoms): 34 s on 16 vCPUs (Intel Xeon).", "r²SCAN with spin–orbit coupling Fermi sheets at 295 K, with their orbits in a magnetic field, in our DFT code (2 atoms): 16 s on 16 vCPUs (AMD EPYC).", "r²SCAN phonons and their Hall coefficient, in our DFT code (2 atoms): 218 s on 32 vCPUs (Intel Xeon).", "PBEsol relaxation of the crystal, with a search for lower electronic states, in our DFT code (2 atoms): 14 s on 32 vCPUs (AMD EPYC).", "PBEsol phonons and their Hall coefficient, in our DFT code (2 atoms): 276 s on 32 vCPUs (Intel Xeon).", "RPBE relaxation of the crystal, with a search for lower electronic states, in our DFT code (2 atoms): 14 s on 32 vCPUs (AMD EPYC).", "RPBE phonons and their Hall coefficient, in our DFT code (2 atoms): 129 s on 32 vCPUs (AMD EPYC)."]}